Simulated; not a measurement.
{"formula": "ZnGa2SiAs4", "space_group": "I-42m", "property": "point defect", "of": {"defect": "Ga on Zn's site"}, "method": {"name": "r²SCAN supercell at one k-point, searched from several starting structures in PBEsol, corrected for its size, and set against HSE06's band edges", "program": "VASP 6.6.1, with our DFT code for the band edges and the permittivity, and pydefect 0.10.1 for the correction", "known_error": "This sort of defect wasn't checked systematically, but donors' levels deeper than 0.1 eV were 0.4 eV from measured ones on average, and anion vacancies' 0.6 eV; formation energies were 0.5 eV off for Schottky and Frenkel pairs, nearly all in halides, and a like calculation of neutral oxygen vacancies was 0.8 eV off."}, "notes": ["Charges from +1 to −1 were calculated, in a supercell of 48 atoms whose images lie 10.5 Å apart. There, at one mean-value k-point, away from Γ, VASP relaxed nine defect structures with PBEsol, and then, with r²SCAN, the best at each charge that the defect held. A relaxation stops, often at its first step in the second functional, once it is predicted to gain under 4 meV more in the first or 8 meV in the second, and that gain is counted. One that runs out of steps may have up to 50 meV left. The size correction (after Kumagai and Oba) uses a static permittivity of 13.1.", "Only the nearest neighbours are listed, so longer bonds may be left out.", "The remaining notes are on the crystal's structure and ground state.", "The gap in r²SCAN is typically 20 to 30% too narrow, by our tests."], "values": {"host_band_gap_eV": 1.68, "stable_charges": [1, 0], "transition_levels": [{"charges": "+1/0", "above_valence_band_eV": 1.67, "below_conduction_band_eV": 0.01, "kind": "shallow donor"}], "formation_energy_with_fermi_level_at_valence_band_top_eV": {"+1": -0.41, "0": 1.26, "-1": 3.39}, "formation_energy_with_fermi_level_in_mid_gap_eV": 0.43, "growth_for_these_energies": {"favours_the_defect": "most", "chemical_potentials_from_elements_at_0_K_eV": {"Ga": -0.66, "Zn": -0.62}, "in_equilibrium_with": ["solid GaAs from the Materials Project", "solid SiAs (structure by analogy)"]}, "opposite_growth": {"chemical_potentials_from_elements_at_0_K_eV": {"Ga": -0.68, "Zn": -0.22}, "in_equilibrium_with": ["solid ZnSiAs₂ from the Materials Project", "solid Zn₃As₂ from the Materials Project", "solid ZnAs₂ from the Materials Project"], "adds_to_formation_energy_eV": 0.42}}, "structure": {"cell": {"a": 5.637, "c": 11.126}, "sites": [["Zn", "2a", 0, 0, 0], ["Ga", "4d", 0, 0.5, 0.25], ["Si", "2b", 0, 0, 0.5], ["As", "8i", 0.2435, 0.2435, 0.3781]], "relaxed_in": "r²SCAN", "starting_structure": "a calculated one from the Alexandria database"}, "ground_state": {"method": "r²SCAN", "program": "our DFT code", "energy_above_hull_meV_per_atom": 1, "magnetic_order": "none"}, "notes_on_the_results": {"notes": ["Aligned by the mean electrostatic potential, HSE06's valence-band top lies 0.19 eV below r²SCAN's, and its conduction-band bottom 0.22 eV above r²SCAN's, whose gap is 1.27 eV with the supercell's settings. Unless it is said below, a deep level stays put while those edges move, so its depth changes by that edge's shift.", "The level (+1/0) is shallow: no deeper state of its electron was found by a search that began in PBEsol, and a hydrogen-like model with a calculated band mass of 0.1 free-electron masses binds it by under 0.01 eV. No negative state was found to be stable in the gap (though the crossing (+1/−1) lies only 0.22 eV inside the conduction band).", "At a charge of +1, it has 4 As at 2.47 Å, where Zn had 4 As at 2.45 Å.", "At a charge of −1 it or the atoms near it can rearrange, but the best such structure that was found misses being stable by 0.45 eV where it comes nearest: it has 3 As at 2.47 to 2.52 Å, 2 Ga at 2.83 to 2.91 Å and 1 Si at 2.95 Å, where Zn had 4 As at 2.45 Å (of which 1 As is now 3.72 Å away), and lies 1.5 Å off the site.", "With the Fermi level less than 0.41 eV above the valence-band top its energy is below zero, so it would form until it had pushed the Fermi level back."]}, "run_times": {"this_property": ["Our DFT code, r²SCAN single point (8 atoms, 75 k-points): 11 s on 4 vCPUs (AMD EPYC).", "Our DFT code, HSE06 single point with band energies (8 atoms, 5×5×5 k-mesh, bands at 3 k-points): 82 s on 16 vCPUs (AMD EPYC).", "Our DFT code, r²SCAN single point with band energies (8 atoms, 5×5×5 k-mesh, bands at 4 k-points): 11 s on 4 vCPUs (AMD EPYC).", "Our DFT code, r²SCAN DFPT Γ-point phonons, permittivity and Born charges with their ground state (8 atoms, 147 k-points, 8×8×8 k-mesh for the density and further k-points of its own for the field's response): 42 s on 16 vCPUs (AMD EPYC).", "pydefect, finite-size charge corrections, 8 runs: 2 to 10 s each on 4 vCPUs (AMD EPYC), summing to 39 s.", "Its runs, timed or not, include those on the perfect crystal, and any on an element, but not those behind its hull of competing phases."]}}